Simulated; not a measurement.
{"formula": "BeTe", "space_group": "P6_3/mmc", "property": "optical response and colour of a metal", "method": {"name": "r²SCAN", "program": "dft", "known_error": "In our tests on 21 metals, its reflectance near 633 nm missed the measured one by 4 percentage points in the median, but by 19 to 28 in copper, TiN and AuAl₂, and in an earlier test by 38 in VN."}, "notes": ["The spectrum is that of independent particles, without local fields or spin–orbit coupling. The free electrons' damping isn't calculated, but taken as 0.1 eV. The transitions between bands are smeared by 0.1 eV, and their lifetimes, which would smooth peaks and dips, are left out.", "A reflectance is a flat surface's at normal incidence, and the colour is that of its mirror reflection in daylight. They and ε are means over polarisations. The film is free-standing and has that mean ε, and the sunlight is AM1.5G. The sphere is far smaller than the wavelength, and a value for a range is a mean over photon energy. The dip is the lowest clear local minimum from 390 to 750 nm, and its place is only rough.", "The lowest plasmon is taken as the first energy at which ε₁ rises through zero with an ε₂ under 2, or under 5 if that zero is sharp. The strongest peak of energy loss can lie far higher. Over 8 eV ε₁ often grazes zero, so the plasmon can be many eV wide, and another zero could have counted. Its energy hasn't been tested against measurement."], "structure": {"cell": {"a": 3.862, "c": 6.011}, "sites": [["Be", "2a", 0, 0, 0], ["Te", "2c", "1/3", "2/3", 0.25]], "relaxed_in": "r²SCAN", "starting_structure": "a calculated one from the Materials Cloud three-dimensional crystals database, as copied in the data set Massive Atomic Diversity"}, "values": {"unscreened_plasma_energy_of_free_electrons_eV": 2.45, "least_unscreened_plasma_energy_over_polarisations_eV": 2.1, "polarisation_of_plasmon_and_onset": "along c", "lowest_plasmon_eV": 17.95, "interband_onset_eV": null, "reflectance_percent": {"450 nm": 42, "550 nm": 56, "633 nm": 50, "650 nm": 49}, "permittivity_at_633_nm": {"ε1": 29, "ε2": 11}, "dip_in_reflectance": {"wavelength_nm": 420, "reflectance_percent": 41}, "interband_ε2": {"0.5 eV": 2.3, "0.75 eV": 1.5, "1 eV": 0.76, "1.25 eV": 0.55, "1.5 eV": 0.34, "2 eV": 11, "3 eV": 12, "5 eV": 11}, "colour_CIELAB": {"L*": 79, "a*": -11, "b*": 11, "C*": 15}, "sunlight_absorbed_by_an_opaque_piece_percent": 57, "daylight_through_a_10_nm_film_percent": 15, "width_of_hyperbolic_range_eV": 0.0, "absorption_of_a_small_sphere_in_water_um2_per_um3": {"400 to 700 nm": 6.6, "700 to 1350 nm": 0.34}, "mean_interband_ε2_from_800_to_2500_nm": 1.0}, "ground_state": {"method": "r²SCAN", "program": "dft", "energy_above_hull_meV_per_atom": 568, "magnetic_order": "none"}, "notes_on_the_results": {"notes": ["The free electrons' plasma energy is 2.45 eV (2.1 across c and 3.0 along c). The plasmon is given for light polarised along c, where the crystal conducts best. That polarisation's ε₁ first rises through zero at 0.69 eV, but with an ε₂ of 6.8 that is too damped to count as a plasmon. The lowest zero that is sharp, or has little loss, is the plasmon at 17.95 eV.", "Up to 8 eV, the mean ε₂ of the transitions between bands has local peaks of 43 at 2.4 eV, 31 at 4.0 eV and 16 at 5.5 eV. For light polarised along c, the ε₂ of the transitions between bands is already over 1 at 0.3 eV, the lowest energy that is looked at, so no onset is given. But it falls under 1 higher up. Counting only energies below 5 eV, it stays there longest from 1.47 eV, and that stretch ends at 2.03 eV. A clear window, in which it stays under 1 just above the plasmon, is looked for only where the plasmon lies under 5 eV.", "Between 0.5 and 5 eV, a small sphere of it in water absorbs with its most prominent peak at 0.50 eV, where its cross-section for each volume is 7.9 μm² per μm³ and ε is −2.0 + 4.4i for the polarisation that absorbs most. By 5 eV that cross-section has risen further, to 45. The sphere's plasmon needs ε₁ near −3.5 and a small ε₂.", "From 3.49 eV to 4.08 eV, ε₁ is negative for one polarisation and positive for another, and that is the widest of several such stretches. But to count as hyperbolic it has to be larger in size than ε₂ in both, and no such range is 0.05 eV wide. Within that stretch it comes nearest at 3.94 eV, where ε is 13 + 32i across c and −9.6 + 24i along c.", "The remaining notes are on the crystal's structure and ground state.", "The crystal lies 568 meV per atom above another structure of this formula, one from the Materials Project in space group F-43m."]}, "run_times": {"this_property": ["r²SCAN single point with independent-particle optics (4 atoms, 847 k-points, 24 empty bands): 7.8 min on 4 vCPUs (AMD EPYC)."]}}